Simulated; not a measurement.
{"formula": "Ba2Zn3Sn", "space_group": "Fmmm", "property": "electric field gradients and quadrupole couplings", "method": {"name": "r²SCAN", "program": "dft", "known_error": "In our tests on 74 crystals, 83 quadrupole couplings of various elements lay typically 10% from the measured ones, and within 25% four times in five, though small ones can be far off."}, "notes": ["The gradients are for atoms at rest. Vzz is the tensor's principal value of largest size. A coupling is the size of eQVzz/h, for the isotope's tabulated quadrupole moment Q (Stone, IAEA, INDC(NDS)-0833, 2021). A site's number counts its element's sites in the structure's order.", "Spin–orbit coupling is left out, which can move the gradients at and beside Sn. In our tests it moved some heavy elements' by next to nothing, and Bi's in Bi₂Se₃ by over half."], "caution": "Some of these results are doubtful; see the notes after them.", "values": {"sites": {"Ba1": {"Vzz_1e21_V_per_m2": 6.75, "asymmetry": 0.43, "isotope": "137Ba", "quadrupole_coupling_size_MHz": 38.5, "highest_NQR_line_MHz": 19.8}, "Ba2": {"Vzz_1e21_V_per_m2": -5.71, "asymmetry": 0.31, "isotope": "137Ba", "quadrupole_coupling_size_MHz": 32.6, "highest_NQR_line_MHz": 16.6}, "Zn1": {"Vzz_1e21_V_per_m2": 9.21, "asymmetry": 0.15, "Vzz_axis": "along b", "isotope": "67Zn", "quadrupole_coupling_size_MHz": 27.2, "highest_NQR_line_MHz": 8.12}, "Zn2": {"Vzz_1e21_V_per_m2": 7.3, "asymmetry": 0.23, "Vzz_axis": "along b", "isotope": "67Zn", "quadrupole_coupling_size_MHz": 21.5, "highest_NQR_line_MHz": 6.4}, "Sn": {"Vzz_1e21_V_per_m2": -6.65, "asymmetry": 0.17}}}, "structure": {"cell": {"a": 9.39, "b": 9.635, "c": 16.016}, "sites": [["Ba", "8f", 0.25, 0.25, 0.25], ["Ba", "8h", 0, 0.2328, 0], ["Zn", "8i", 0, 0, 0.1653], ["Zn", "16n", 0.2487, 0, 0.0808], ["Sn", "8i", 0, 0, 0.3359]], "relaxed_in": "r²SCAN", "starting_structure": "a calculated one from the Alexandria database"}, "ground_state": {"method": "r²SCAN", "program": "dft", "energy_above_hull_meV_per_atom": 87, "magnetic_order": "none"}, "notes_on_the_results": {"notes": ["At Ba1, Ba2 and Sn, a coarser mesh of k-points may change the gradient by up to a quarter, or by 0.04 × 10²¹ V/m² where it is small."]}, "run_times": {"this_property": ["r²SCAN single point with electric field gradients, 2 runs (12 atoms): 12 s (243 k-points) and 19 s (512 k-points) on 16 vCPUs (AMD EPYC)."]}}